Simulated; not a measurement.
{"formula": "Mg2Pb", "space_group": "Fm-3m", "property": "the elastic constants, and the bulk, shear and Young's moduli", "method": {"name": "small strains, starting from the crystal as relaxed in revTPSS", "program": "VASP 6.6.1", "run_in": "revTPSS", "as_run": ["VASP strained the relaxed crystal, in revTPSS."], "in_general": "The cell is strained slightly along each independent direction, its atoms are relaxed, and the elastic constants are read from the stresses, in the ground state's own method and magnetic order. The moduli are Hill's means for a dense polycrystal at 0 K. They say how a perfect crystal gives at first, and nothing of when it yields or breaks. Our DFT code, VASP or ABINIT gives the forces and stresses, and our own scripts fit the constants to them. Outside our DFT code they also relax the atoms, and they correct VASP's stress for its cutoff."}, "notes": ["VASP strained the relaxed crystal, in revTPSS."], "values": {"bulk_modulus_in_GPa": 40, "shear_modulus_in_GPa": 25, "Young's_modulus_in_GPa": 61}, "structure": {"cell": {"a": 6.851}, "sites": [["Mg", "8c", 0.25, 0.25, 0.25], ["Pb", "4a", 0, 0, 0]], "relaxed_in": "revTPSS", "starting_structure": "a measured one from the Crystallography Open Database"}, "notes_on_the_results": {"notes": ["Elastic constants in GPa (atoms relaxed under strains of about 2%): C₁₁ = 67.6, C₁₂ = 25.6, C₄₄ = 27.5.", "A polycrystal, by Hill's mean: bulk modulus 39.6 GPa, shear modulus 24.7 GPa, Young's modulus 61.3 GPa, Poisson's ratio 0.24."]}, "run_times": {"this_calculation": ["The learned potential PET-OMat, finite-difference Hessian to precondition DFT's relaxation, 2 runs (3 atoms): 12 s each on 4 vCPUs (AMD EPYC).", "VASP, revTPSS relaxation in a fixed cell for the elastic constants, 2 runs (3 atoms, 15×15×15 k-mesh): 2.4 min (2 steps) and 4.7 min (3 steps) on 16 vCPUs (AMD EPYC).", "Together these used 1.9 vCPU-hours."]}}